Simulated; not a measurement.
{"formula": "FePd3Al4", "space_group": "P4/mmm", "property": "relaxed structure and formation energy", "method": {"name": "r²SCAN", "program": "dft", "known_error": "On magnetic metals in our tests, it missed measured formation enthalpies by 0.08 eV per atom and volumes by 2% on average. Its competing phases and elements may have used any of our builds. Put on one zero, their energies agreed within 0.13 meV per atom in nine of ten, but about one magnetic run in fifty ended in another state."}, "notes": ["A learned potential took the relaxation's first steps, and DFT finished it. No distortion of lower symmetry was looked for, except any that an order of spins or orbitals brings, so the crystal may be unstable against one.", "The hull is built from a list of measured and predicted phases of these elements, in the same method. Most of those were relaxed by a learned potential and then loosely by DFT, which in a few left the potential's cell as it was.", "In our tests the cohesive energies of 22 transition metals missed by 0.4 eV per atom on average, and a compound carries its elements' errors in proportion.", "The states at the Fermi level are averaged over about 0.1 eV.", "A label such as Pd1 counts that element's sites, in the structure's order.", "The formation energy is relative to ferromagnetic bcc Fe, fcc Pd (ferromagnetic in r²SCAN, unlike the real metal; the moments lower that metal by about 10 meV per Pd atom) and fcc Al.", "Our list of phases has no other structure of this formula, so none was compared.", "r²SCAN puts the magnetic metals Cr, Fe and Co too low in energy beside many of their compounds, so one that has been made can seem unstable, most of all where that element is among its competing phases. In our tests, the formation energies of CoSb, Co₂P, Zr₂Co, HfCo₂, FeGe, FeSi and Cr₃Si lay about 0.1 to 0.2 eV per atom above measured ones, but those of Pt's alloys with Cr or Fe (CrPt₃, FePt, FePt₃ and Fe₃Pt) lay about as far below.", "r²SCAN can give a metal moments that are too large, or that the real one lacks, and can choose the wrong order."], "values": {"formation_energy_eV_per_atom": -0.721, "energy_above_hull_meV_per_atom": 36, "cohesive_energy_eV_per_atom": 4.64, "band_gap_eV": 0.0, "states_at_fermi_level_per_eV_per_atom": 0.35, "unenhanced_sommerfeld_coefficient_mJ_per_K2_per_mol_of_atoms": 0.82, "density_g_per_cm3": 7.34, "volume_Å3_per_atom": 13.65, "magnetic_order": "antiferromagnetic", "kind_of_order_is_decided_in_this_method": true, "net_moment_μB_per_formula_unit": 0.0, "dimensions_of_bonding": 3, "is_polar": false, "nearest_neighbours_Å": {"Fe–Al": 2.51, "Pd–Al": 2.63}, "neighbours": {"Fe": "8 Al at 2.51 Å, 4 Fe at 2.98 Å and 2 Pd at 2.99 Å", "Pd1": "8 Al at 2.63 Å and 4 Pd at 2.98 Å", "Pd2": "8 Al (4 at 2.63 and 4 at 2.67 Å), 4 Pd at 2.98 Å and 1 Fe at 2.99 Å", "Al1": "4 Fe at 2.51 Å, 4 Pd at 2.67 Å and 5 Al (1 at 2.71 and 4 at 2.98 Å)", "Al2": "8 Pd at 2.63 Å and 4 Al at 2.98 Å"}, "lowest_mixture_of_other_formulas": [{"formula": "PdAl", "space_group": "P2_13", "share_of_atoms": 0.5, "formation_energy_eV_per_atom": -0.926, "structure_is_from": "the Materials Project"}, {"formula": "Pd2Al3", "space_group": "P-3m1", "share_of_atoms": 0.312, "formation_energy_eV_per_atom": -0.804, "structure_is_from": "the Materials Project"}, {"formula": "Fe2Al", "space_group": "P-3m1", "share_of_atoms": 0.188, "formation_energy_eV_per_atom": -0.227, "structure_is_from": "Alexandria"}], "energy_above_that_mixture_meV_per_atom": 36}, "structure": {"cell": {"a": 2.983, "c": 12.272}, "sites": [["Fe", "1a", 0, 0, 0], ["Pd", "1b", 0, 0, 0.5], ["Pd", "2g", 0, 0, 0.2434], ["Al", "2h", 0.5, 0.5, 0.1102], ["Al", "2h", 0.5, 0.5, 0.3716]], "relaxed_in": "r²SCAN", "before_relaxation": {"source": "a calculated one from the Alexandria database", "space_group": "P4/mmm", "cell": {"a": 2.974, "c": 12.496}, "sites": [["Fe", "1a", 0, 0, 0], ["Pd", "1b", 0, 0, 0.5], ["Pd", "2g", 0, 0, 0.2405], ["Al", "2h", 0.5, 0.5, 0.107], ["Al", "2h", 0.5, 0.5, 0.3705]]}}, "run_times": {"relaxation_and_ground_state": ["The learned potential PET-OMat, first guess at the structure, which DFT may not use (8 atoms): 12 s on 4 vCPUs (AMD EPYC).", "r²SCAN single point, 12 runs: from 5 s (8 atoms, 288 k-points, light settings) to 22 s (16 atoms, 144 k-points, spin-polarised, light settings) on 4 vCPUs (AMD EPYC), summing to 2.4 min.", "r²SCAN single point, 9 runs (spin-polarised): from 6 s (16 atoms, 128 k-points, light settings) to 33 s (32 atoms, 108 k-points, light settings) on 16 vCPUs (AMD EPYC), summing to 2.5 min.", "r²SCAN relaxation, 2 runs (8 atoms, 324 k-points, 5 steps): 11 to 13 s each on 4 vCPUs (AMD EPYC).", "r²SCAN relaxation, 4 runs: from 9 s (8 atoms, 864 k-points, 6 steps) to 17 s (16 atoms, 243 k-points, spin-polarised, 6 steps) on 16 vCPUs (AMD EPYC), summing to 53 s.", "r²SCAN single point (16 atoms, 128 k-points, spin-polarised, light settings): 22 s on 4 vCPUs (AMD EPYC).", "r²SCAN single point with band energies (16 atoms, 392 k-points, bands at 121 k-points, spin-polarised): 17 s on 16 vCPUs (AMD EPYC).", "Together these used 71 vCPU-minutes."]}}